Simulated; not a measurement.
{"material": "amorphous Ti₀.₈Al₀.₂O₁.₉ on GaAs", "family": "amorphous insulators on silicon, germanium and other cubic channels", "design": {"channel": "GaAs", "host": "Ti", "guest": "Al", "share": 0.2, "nitrogen": 0}, "what": "one periodic stack of amorphous Ti₀.₈Al₀.₂O₁.₉ and GaAs(001), with two interfaces", "formula": "Al10Ga48Ti40As40O107", "method": "A stack is periodic, with two abrupt interfaces on GaAs(001), and has no native oxide, interlayer, hydrogen or fixed charge. Both of the channel's faces end in Ga. The insulator has just enough extra anions to take the electrons of the faces' cut bonds. The insulator was melted and quenched between the faces by the learned potential PET-MAD, with every mass set to 25 u, under restraints that keep the channel whole, its back bonds free of anions, the anions apart and the film unpolarised. Then r²SCAN relaxed it for up to about eight steps at one k-point, with the channel's inner planes held, and lined up the two sides by the potentials at their atoms. The insulator's edges are medians over 6 cells of the glass alone, which PET-MAD quenched and r²SCAN relaxed. They are from PBE0 with 1/ε∞ of exact exchange, in one snapshot of PET-MAD's zero-point and 300 K vibrations. The channel's edges are HSE06's at r²SCAN's lattice, with the valence edge raised as spin–orbit coupling raises r²SCAN's. The code is our DFT code, but for the channel's lattice and spin–orbit shift and the glass's ε∞, which are VASP's.", "check_against_measurements": {"summary": "This method failed its check, against internal photoemission from one group on 12 channels and photoemission from seven groups on silicon. Between channels, a change in the insulator's conduction edge over the channel's valence edge was 0.68 eV off (root mean square), where 0.5 was allowed and predicting no change gives 0.70. A change of insulator was 0.69 eV off for electrons, against 0.64, and 0.87 for holes, against 0.92. Without silica, both were about twice as far off as predicting no change. Against internal photoemission, the conduction edges of insulators other than silica lay 0.5 eV too low on silicon, on average, and 0.5 eV too high on germanium. Barriers for holes were 0.7 eV too high on average, and Al₂O₃'s and HfO₂'s on silicon 0.9 to 2.3 eV too high. Nine of the alloy channels weren't compared, SiGe among them. The channel's gap, which the barrier for electrons subtracts, is unchecked, as are the density, the permittivity and the bonds.", "properties": {}}, "caveats": ["The potential feels no long-range field, and it sets where the ions near the interface end up, and so the interface's dipole. Melting eight pairs again in r²SCAN moved their mean barriers by up to 0.7 eV, and the standard errors leave that out.", "A stack has a gap if r²SCAN gives it over 0.3 eV at its one k-point. The others are averaged in, and the mean is unsound if they are the majority.", "By our own rule, a cell is partly crystallised if its cations' strongest Bragg peak is over half a perfect crystal's. Glassy ones have 0.15 to 0.4 of it, and some lie between.", "The hybrid's gaps of these glasses can miss those of real films by about 2 eV either way. Silica's is 9.9 eV against a measured 8.9 (Afanas'ev and Stesmans, 2000)."], "this_stack": {"electron_barrier_ev": 1.299, "hole_barrier_ev": 2.186, "r2scan_gap_at_one_k_point_ev": 1.613}, "mean_of_all_stacks": {"electron_barrier_ev": 0.835, "hole_barrier_ev": 2.652, "percent_with_a_gap": 100.0}, "partly_crystallised": false, "strongest_bragg_peak_of_the_cations": 0.266, "mean_atom_of_the_channel_faces": {"bonds_to_insulator_anions": 1.938, "bonds_to_insulator_cations": 0.188, "bonds_along_the_face": 0.0, "share_with_under_four_bonds": 0.062}, "largest_force_left_ev_angstrom": 0.37, "quench_ps": 14.1, "structure_from_learned_potential": {"lattice_angstrom": [[11.336, 0.0, 0.0], [0.0, 11.336, 0.0], [0.0, 0.0, 33.489]], "sites_fractional": [["Ga", 0.0102, 0.0138, 0.4234], ["Ga", 0.2331, 0.2338, 0.4325], ["Ga", 0.9901, 0.5026, 0.4191], ["Ga", 0.2782, 0.7722, 0.4237], ["Ga", 0.4783, 0.9954, 0.4302], ["Ga", 0.7933, 0.2858, 0.4281], ["Ga", 0.5259, 0.524, 0.4212], ["Ga", 0.7388, 0.7457, 0.4187], ["As", 0.1324, 0.3763, 0.3845], ["As", 0.3758, 0.1347, 0.3852], ["As", 0.1286, 0.8762, 0.3818], ["As", 0.3858, 0.6351, 0.3806], ["As", 0.6391, 0.3791, 0.3835], ["As", 0.8831, 0.1376, 0.3827], ["As", 0.6186, 0.8872, 0.3831], ["As", 0.8764, 0.634, 0.3781], ["Ga", 0.0069, 0.2556, 0.3391], ["Ga", 0.2534, 0.0049, 0.3406], ["Ga", 0.007, 0.7566, 0.3379], ["Ga", 0.2554, 0.5037, 0.3405], ["Ga", 0.5055, 0.2545, 0.3413], ["Ga", 0.7529, 0.0079, 0.3409], ["Ga", 0.5058, 0.7574, 0.3378], ["Ga", 0.7511, 0.5019, 0.3379], ["As", 0.125, 0.125, 0.2962], ["As", 0.375, 0.375, 0.2962], ["As", 0.125, 0.625, 0.2962], ["As", 0.375, 0.875, 0.2962], ["As", 0.625, 0.125, 0.2962], ["As", 0.875, 0.375, 0.2962], ["As", 0.625, 0.625, 0.2962], ["As", 0.875, 0.875, 0.2962], ["Ga", 0.0, 0.0, 0.2539], ["Ga", 0.25, 0.25, 0.2539], ["Ga", 0.0, 0.5, 0.2539], ["Ga", 0.25, 0.75, 0.2539], ["Ga", 0.5, 0.0, 0.2539], ["Ga", 0.75, 0.25, 0.2539], ["Ga", 0.5, 0.5, 0.2539], ["Ga", 0.75, 0.75, 0.2539], ["As", 0.125, 0.375, 0.2116], ["As", 0.375, 0.125, 0.2116], ["As", 0.125, 0.875, 0.2116], ["As", 0.375, 0.625, 0.2116], ["As", 0.625, 0.375, 0.2116], ["As", 0.875, 0.125, 0.2116], ["As", 0.625, 0.875, 0.2116], ["As", 0.875, 0.625, 0.2116], ["Ga", 0.0, 0.25, 0.1693], ["Ga", 0.25, 0.0, 0.1693], ["Ga", 0.0, 0.75, 0.1693], ["Ga", 0.25, 0.5, 0.1693], ["Ga", 0.5, 0.25, 0.1693], ["Ga", 0.75, 0.0, 0.1693], ["Ga", 0.5, 0.75, 0.1693], ["Ga", 0.75, 0.5, 0.1693], ["As", 0.125, 0.125, 0.1269], ["As", 0.375, 0.375, 0.1269], ["As", 0.125, 0.625, 0.1269], ["As", 0.375, 0.875, 0.1269], ["As", 0.625, 0.125, 0.1269], ["As", 0.875, 0.375, 0.1269], ["As", 0.625, 0.625, 0.1269], ["As", 0.875, 0.875, 0.1269], ["Ga", 0.0011, 0.9973, 0.0834], ["Ga", 0.2501, 0.2549, 0.0843], ["Ga", 0.9961, 0.5043, 0.0855], ["Ga", 0.2493, 0.755, 0.0803], ["Ga", 0.4929, 0.0037, 0.0845], ["Ga", 0.7459, 0.2555, 0.087], ["Ga", 0.4882, 0.5071, 0.0847], ["Ga", 0.747, 0.7575, 0.085], ["As", 0.125, 0.3884, 0.0411], ["As", 0.3715, 0.1333, 0.0401], ["As", 0.1254, 0.8875, 0.0344], ["As", 0.3688, 0.625, 0.0356], ["As", 0.622, 0.3843, 0.0489], ["As", 0.8613, 0.123, 0.0447], ["As", 0.6184, 0.8818, 0.043], ["As", 0.8685, 0.6261, 0.0448], ["Ga", 0.0052, 0.2383, 0.0119], ["Ga", 0.2221, 0.0554, 0.9925], ["Ga", 0.9997, 0.7348, 0.0025], ["Ga", 0.2217, 0.5205, 0.9903], ["Ga", 0.5158, 0.2575, 0.0043], ["Ga", 0.7149, 0.0281, 0.9998], ["Ga", 0.5293, 0.7302, 0.9991], ["Ga", 0.7254, 0.5165, 0.0035], ["O", 0.53, 0.8292, 0.7659], ["O", 0.4533, 0.4584, 0.4636], ["O", 0.6916, 0.9552, 0.809], ["Al", 0.7337, 0.6661, 0.786], ["Ti", 0.8895, 0.5366, 0.8568], ["O", 0.2792, 0.2908, 0.4821], ["O", 0.634, 0.6315, 0.4423], ["Ti", 0.5039, 0.8778, 0.9114], ["Ti", 0.8946, 0.0243, 0.6761], ["O", 0.9284, 0.9504, 0.4625], ["O", 0.1259, 0.2784, 0.7288], ["Ti", 0.6207, 0.164, 0.5035], ["Ti", 0.0818, 0.387, 0.7708], ["O", 0.0436, 0.4019, 0.659], ["Ti", 0.2426, 0.5505, 0.8163], ["O", 0.8662, 0.651, 0.6021], ["O", 0.9427, 0.7222, 0.519], ["O", 0.6973, 0.4333, 0.673], ["O", 0.8369, 0.0368, 0.6269], ["O", 0.4596, 0.8647, 0.661], ["O", 0.1229, 0.1735, 0.5761], ["O", 0.2015, 0.7146, 0.9073], ["Ti", 0.795, 0.4678, 0.7165], ["Ti", 0.02, 0.9204, 0.8717], ["Al", 0.1538, 0.4155, 0.8976], ["O", 0.06, 0.6702, 0.6637], ["O", 0.1664, 0.7029, 0.8279], ["Ti", 0.3254, 0.9432, 0.6723], ["Ti", 0.2505, 0.5531, 0.56], ["Al", 0.8783, 0.8589, 0.499], ["O", 0.1287, 0.8627, 0.4983], ["O", 0.6938, 0.3111, 0.7421], ["O", 0.6451, 0.1708, 0.9796], ["O", 0.4481, 0.302, 0.7485], ["O", 0.3568, 0.0683, 0.7041], ["Al", 0.6358, 0.707, 0.4891], ["O", 0.9042, 0.3904, 0.4492], ["O", 0.4754, 0.5193, 0.7454], ["O", 0.2472, 0.9969, 0.6291], ["O", 0.2771, 0.2487, 0.6352], ["O", 0.7551, 0.7936, 0.4726], ["O", 0.9734, 0.7581, 0.8819], ["O", 0.6728, 0.3285, 0.9036], ["O", 0.5256, 0.0365, 0.9054], ["O", 0.2691, 0.1159, 0.8572], ["Ti", 0.0238, 0.1374, 0.9199], ["O", 0.8389, 0.9426, 0.878], ["O", 0.033, 0.567, 0.467], ["Ti", 0.0104, 0.9992, 0.775], ["O", 0.5097, 0.6891, 0.598], ["Al", 0.7038, 0.3218, 0.852], ["O", 0.6371, 0.6278, 0.98], ["O", 0.112, 0.2646, 0.894], ["O", 0.8865, 0.0878, 0.7864], ["Ti", 0.8415, 0.6269, 0.5497], ["Ti", 0.0571, 0.6705, 0.9196], ["O", 0.0803, 0.2945, 0.8119], ["Ti", 0.2868, 0.7999, 0.8671], ["Ti", 0.3756, 0.1048, 0.9015], ["O", 0.6917, 0.1223, 0.5506], ["Ti", 0.5693, 0.3502, 0.6561], ["O", 0.8393, 0.3986, 0.8435], ["O", 0.8824, 0.1915, 0.935], ["O", 0.5097, 0.3482, 0.6054], ["Ti", 0.8551, 0.7066, 0.6538], ["Ti", 0.5837, 0.4041, 0.7682], ["O", 0.7614, 0.7872, 0.7559], ["O", 0.77, 0.9433, 0.9577], ["O", 0.6147, 0.6758, 0.8216], ["O", 0.5122, 0.5298, 0.8977], ["O", 0.7611, 0.5855, 0.8833], ["O", 0.291, 0.3438, 0.5574], ["Ti", 0.8003, 0.0444, 0.8326], ["O", 0.2508, 0.4477, 0.9404], ["O", 0.6058, 0.2008, 0.6732], ["O", 0.928, 0.7527, 0.9528], ["O", 0.4652, 0.7567, 0.8703], ["Al", 0.4696, 0.7572, 0.8089], ["O", 0.3438, 0.9183, 0.8993], ["O", 0.3423, 0.9108, 0.4492], ["Al", 0.5128, 0.6493, 0.5484], ["O", 0.6246, 0.9196, 0.5959], ["O", 0.2545, 0.464, 0.8617], ["Ti", 0.661, 0.9105, 0.7574], ["Ti", 0.7044, 0.1634, 0.7134], ["O", 0.6798, 0.6322, 0.5349], ["O", 0.1705, 0.9155, 0.8547], ["O", 0.7278, 0.2281, 0.4723], ["Ti", 0.5716, 0.8043, 0.6278], ["Al", 0.2768, 0.0042, 0.8174], ["Ti", 0.1398, 0.5311, 0.6591], ["O", 0.8286, 0.9159, 0.5443], ["O", 0.1242, 0.5187, 0.5296], ["O", 0.0409, 0.9754, 0.9237], ["O", 0.9306, 0.8507, 0.6668], ["Al", 0.1266, 0.1777, 0.8423], ["O", 0.2311, 0.6805, 0.465], ["O", 0.9854, 0.8746, 0.8101], ["O", 0.7944, 0.3965, 0.9741], ["Ti", 0.0106, 0.2797, 0.6933], ["O", 0.1426, 0.0675, 0.7967], ["Ti", 0.752, 0.0034, 0.5795], ["Ti", 0.4173, 0.4094, 0.92], ["Ti", 0.4389, 0.1345, 0.745], ["Ti", 0.1645, 0.1349, 0.6238], ["O", 0.1461, 0.0918, 0.4468], ["Ti", 0.2213, 0.9828, 0.4835], ["O", 0.7601, 0.9991, 0.7077], ["O", 0.2176, 0.8446, 0.6959], ["O", 0.2467, 0.441, 0.7722], ["O", 0.38, 0.0827, 0.7884], ["O", 0.0631, 0.2967, 0.5103], ["O", 0.4103, 0.2688, 0.8979], ["Ti", 0.4029, 0.3822, 0.506], ["O", 0.2488, 0.5104, 0.6149], ["O", 0.0031, 0.0938, 0.8622], ["O", 0.6608, 0.7854, 0.9067], ["O", 0.5014, 0.742, 0.5078], ["O", 0.7284, 0.1724, 0.8458], ["O", 0.4724, 0.3707, 0.968], ["O", 0.4232, 0.3984, 0.673], ["O", 0.0585, 0.5318, 0.802], ["Ti", 0.3592, 0.4364, 0.7267], ["O", 0.3042, 0.0958, 0.9482], ["O", 0.5469, 0.0516, 0.4746], ["O", 0.0429, 0.1369, 0.6617], ["O", 0.5934, 0.0811, 0.7463], ["O", 0.8526, 0.5999, 0.6952], ["O", 0.2242, 0.7017, 0.5493], ["O", 0.937, 0.3946, 0.7336], ["O", 0.8829, 0.4793, 0.5372], ["O", 0.0156, 0.9634, 0.7219], ["O", 0.3512, 0.8651, 0.8177], ["Ti", 0.0671, 0.8045, 0.7001], ["Ti", 0.6066, 0.6441, 0.8778], ["O", 0.2364, 0.5206, 0.6993], ["Ti", 0.8114, 0.8421, 0.9209], ["O", 0.4088, 0.5296, 0.5419], ["O", 0.4763, 0.8313, 0.9608], ["O", 0.7093, 0.5308, 0.7597], ["O", 0.3757, 0.63, 0.8103], ["O", 0.5974, 0.3827, 0.8197], ["Ti", 0.7444, 0.2734, 0.9456], ["Al", 0.1929, 0.2313, 0.5317], ["O", 0.0917, 0.1532, 0.9758], ["O", 0.053, 0.7285, 0.748], ["O", 0.5154, 0.2813, 0.5167], ["O", 0.8683, 0.6454, 0.8137], ["Ti", 0.1234, 0.6923, 0.5026], ["O", 0.0281, 0.5183, 0.8961], ["O", 0.2552, 0.0867, 0.5194], ["Ti", 0.3499, 0.3648, 0.6114], ["Ti", 0.0269, 0.7056, 0.7998], ["Ti", 0.9947, 0.432, 0.501], ["O", 0.1007, 0.6244, 0.9757], ["O", 0.8622, 0.1913, 0.6975], ["O", 0.7046, 0.7526, 0.6538]]}, "structure_after_r2scan": {"lattice_angstrom": [[11.336, 0.0, 0.0], [0.0, 11.336, 0.0], [0.0, 0.0, 33.489]], "sites_fractional": [["Ga", 0.0014, 0.9894, 0.4153], ["Ga", 0.2229, 0.2144, 0.4299], ["Ga", 0.9831, 0.494, 0.4167], ["Ga", 0.2751, 0.7617, 0.4198], ["Ga", 0.4707, 0.9854, 0.4291], ["Ga", 0.7889, 0.2724, 0.4276], ["Ga", 0.529, 0.5218, 0.4225], ["Ga", 0.7726, 0.7801, 0.4247], ["As", 0.1291, 0.3689, 0.384], ["As", 0.3718, 0.1267, 0.3842], ["As", 0.1315, 0.8653, 0.3767], ["As", 0.3876, 0.6264, 0.3799], ["As", 0.6368, 0.3726, 0.3843], ["As", 0.8795, 0.1305, 0.3808], ["As", 0.6212, 0.8828, 0.3851], ["As", 0.8705, 0.635, 0.3796], ["Ga", 0.004, 0.2525, 0.3384], ["Ga", 0.2533, 0.0024, 0.3387], ["Ga", 0.0002, 0.7473, 0.3368], ["Ga", 0.2528, 0.4995, 0.3404], ["Ga", 0.5032, 0.2522, 0.3414], ["Ga", 0.7473, 0.0037, 0.3403], ["Ga", 0.5071, 0.7554, 0.3387], ["Ga", 0.7482, 0.5, 0.3391], ["As", 0.125, 0.125, 0.2962], ["As", 0.375, 0.375, 0.2962], ["As", 0.125, 0.625, 0.2962], ["As", 0.375, 0.875, 0.2962], ["As", 0.625, 0.125, 0.2962], ["As", 0.875, 0.375, 0.2962], ["As", 0.625, 0.625, 0.2962], ["As", 0.875, 0.875, 0.2962], ["Ga", 0.0, 0.0, 0.2539], ["Ga", 0.25, 0.25, 0.2539], ["Ga", 0.0, 0.5, 0.2539], ["Ga", 0.25, 0.75, 0.2539], ["Ga", 0.5, 0.0, 0.2539], ["Ga", 0.75, 0.25, 0.2539], ["Ga", 0.5, 0.5, 0.2539], ["Ga", 0.75, 0.75, 0.2539], ["As", 0.125, 0.375, 0.2116], ["As", 0.375, 0.125, 0.2116], ["As", 0.125, 0.875, 0.2116], ["As", 0.375, 0.625, 0.2116], ["As", 0.625, 0.375, 0.2116], ["As", 0.875, 0.125, 0.2116], ["As", 0.625, 0.875, 0.2116], ["As", 0.875, 0.625, 0.2116], ["Ga", 0.0, 0.25, 0.1693], ["Ga", 0.25, 0.0, 0.1693], ["Ga", 0.0, 0.75, 0.1693], ["Ga", 0.25, 0.5, 0.1693], ["Ga", 0.5, 0.25, 0.1693], ["Ga", 0.75, 0.0, 0.1693], ["Ga", 0.5, 0.75, 0.1693], ["Ga", 0.75, 0.5, 0.1693], ["As", 0.125, 0.125, 0.1269], ["As", 0.375, 0.375, 0.1269], ["As", 0.125, 0.625, 0.1269], ["As", 0.375, 0.875, 0.1269], ["As", 0.625, 0.125, 0.1269], ["As", 0.875, 0.375, 0.1269], ["As", 0.625, 0.625, 0.1269], ["As", 0.875, 0.875, 0.1269], ["Ga", 0.003, 0.9943, 0.0836], ["Ga", 0.2534, 0.2503, 0.084], ["Ga", 0.9981, 0.5009, 0.0854], ["Ga", 0.2508, 0.7516, 0.0802], ["Ga", 0.4949, 0.9999, 0.0841], ["Ga", 0.7487, 0.2521, 0.0867], ["Ga", 0.4902, 0.5047, 0.0842], ["Ga", 0.7487, 0.7533, 0.0848], ["As", 0.1265, 0.3804, 0.0409], ["As", 0.3704, 0.1245, 0.0388], ["As", 0.1243, 0.8801, 0.0345], ["As", 0.3695, 0.6194, 0.0347], ["As", 0.6227, 0.3784, 0.0481], ["As", 0.8609, 0.1155, 0.0441], ["As", 0.6176, 0.8731, 0.0423], ["As", 0.8646, 0.6157, 0.0445], ["Ga", 0.0074, 0.2288, 0.0123], ["Ga", 0.2194, 0.0426, 0.9918], ["Ga", 0.9989, 0.7251, 0.0042], ["Ga", 0.2234, 0.5092, 0.99], ["Ga", 0.5189, 0.2447, 0.0049], ["Ga", 0.7179, 0.0143, 0.9992], ["Ga", 0.5298, 0.7223, 0.9975], ["Ga", 0.7237, 0.5063, 0.0007], ["O", 0.5299, 0.7974, 0.7667], ["O", 0.4414, 0.4479, 0.461], ["O", 0.6865, 0.9252, 0.8098], ["Al", 0.737, 0.629, 0.7872], ["Ti", 0.8817, 0.5176, 0.8634], ["O", 0.2804, 0.2633, 0.479], ["O", 0.6383, 0.6262, 0.4409], ["Ti", 0.5046, 0.8658, 0.909], ["Ti", 0.8974, 0.995, 0.6716], ["O", 0.9034, 0.8869, 0.4427], ["O", 0.1342, 0.248, 0.7232], ["Ti", 0.6214, 0.1437, 0.5023], ["Ti", 0.0919, 0.3526, 0.7644], ["O", 0.0469, 0.3725, 0.6554], ["Ti", 0.2388, 0.5222, 0.8115], ["O", 0.8608, 0.6158, 0.6023], ["O", 0.9406, 0.694, 0.5217], ["O", 0.7041, 0.4022, 0.6714], ["O", 0.8426, 0.0097, 0.6215], ["O", 0.4729, 0.8555, 0.6499], ["O", 0.1245, 0.1546, 0.5715], ["O", 0.1979, 0.6965, 0.9073], ["Ti", 0.7996, 0.4343, 0.7152], ["Ti", 0.0154, 0.8955, 0.8708], ["Al", 0.1497, 0.3982, 0.8979], ["O", 0.066, 0.6367, 0.6651], ["O", 0.1552, 0.6692, 0.8283], ["Ti", 0.3344, 0.9211, 0.6642], ["Ti", 0.2494, 0.5415, 0.5574], ["Al", 0.9077, 0.8384, 0.4962], ["O", 0.0789, 0.8486, 0.493], ["O", 0.7006, 0.2751, 0.7402], ["O", 0.6453, 0.1565, 0.98], ["O", 0.4559, 0.264, 0.747], ["O", 0.3629, 0.0379, 0.6998], ["Al", 0.6394, 0.6871, 0.4887], ["O", 0.9003, 0.3793, 0.4475], ["O", 0.4831, 0.4823, 0.7457], ["O", 0.258, 0.9808, 0.6218], ["O", 0.2811, 0.2304, 0.6311], ["O", 0.7606, 0.7788, 0.4806], ["O", 0.9636, 0.737, 0.8851], ["O", 0.6667, 0.2925, 0.9014], ["O", 0.5168, 0.0265, 0.9045], ["O", 0.26, 0.0939, 0.8521], ["Ti", 0.0198, 0.1146, 0.9204], ["O", 0.837, 0.9205, 0.8769], ["O", 0.0308, 0.5522, 0.4655], ["Ti", 0.0127, 0.9354, 0.7681], ["O", 0.5168, 0.6533, 0.5977], ["Al", 0.7114, 0.2901, 0.8513], ["O", 0.6364, 0.6196, 0.9774], ["O", 0.107, 0.2462, 0.8935], ["O", 0.8885, 0.0289, 0.7793], ["Ti", 0.8386, 0.5946, 0.5494], ["Ti", 0.0541, 0.6541, 0.9223], ["O", 0.0795, 0.2647, 0.8073], ["Ti", 0.2825, 0.7781, 0.8664], ["Ti", 0.3643, 0.0863, 0.8987], ["O", 0.6795, 0.0906, 0.5501], ["Ti", 0.5748, 0.3201, 0.6536], ["O", 0.8425, 0.3769, 0.8489], ["O", 0.8781, 0.1704, 0.934], ["O", 0.5144, 0.3252, 0.6027], ["Ti", 0.8519, 0.6733, 0.6538], ["Ti", 0.5914, 0.3665, 0.767], ["O", 0.764, 0.7532, 0.758], ["O", 0.7682, 0.927, 0.9566], ["O", 0.6159, 0.6422, 0.822], ["O", 0.5046, 0.5108, 0.8968], ["O", 0.7539, 0.5671, 0.8884], ["O", 0.2971, 0.3107, 0.5528], ["Ti", 0.8083, 0.0101, 0.8282], ["O", 0.2494, 0.4339, 0.9393], ["O", 0.61, 0.1692, 0.6704], ["O", 0.9252, 0.7364, 0.9549], ["O", 0.4649, 0.7377, 0.8676], ["Al", 0.4656, 0.728, 0.8092], ["O", 0.3442, 0.9002, 0.8953], ["O", 0.3312, 0.9011, 0.4467], ["Al", 0.5191, 0.6179, 0.5476], ["O", 0.667, 0.8557, 0.5855], ["O", 0.2359, 0.4416, 0.8576], ["Ti", 0.6612, 0.8764, 0.7586], ["Ti", 0.7084, 0.1286, 0.7101], ["O", 0.6798, 0.5959, 0.5331], ["O", 0.167, 0.8899, 0.8541], ["O", 0.7357, 0.1989, 0.4714], ["Ti", 0.5863, 0.7734, 0.6227], ["Al", 0.2687, 0.9745, 0.814], ["Ti", 0.1462, 0.4995, 0.6578], ["O", 0.8691, 0.9309, 0.5358], ["O", 0.1346, 0.4948, 0.5245], ["O", 0.0339, 0.9539, 0.9235], ["O", 0.932, 0.8159, 0.6618], ["Al", 0.1205, 0.1644, 0.8441], ["O", 0.2219, 0.6862, 0.4642], ["O", 0.9764, 0.8373, 0.8137], ["O", 0.7887, 0.386, 0.9699], ["Ti", 0.0139, 0.248, 0.6886], ["O", 0.1367, 0.0116, 0.7877], ["Ti", 0.7687, 0.9764, 0.5728], ["Ti", 0.4132, 0.3895, 0.92], ["Ti", 0.4423, 0.0975, 0.7427], ["Ti", 0.17, 0.1157, 0.6187], ["O", 0.1286, 0.0701, 0.4438], ["Ti", 0.1988, 0.9573, 0.4786], ["O", 0.7643, 0.9674, 0.7026], ["O", 0.2247, 0.8173, 0.6849], ["O", 0.2575, 0.3987, 0.7711], ["O", 0.3789, 0.0474, 0.7857], ["O", 0.064, 0.2735, 0.5044], ["O", 0.3919, 0.2521, 0.8964], ["Ti", 0.4008, 0.3613, 0.5023], ["O", 0.2494, 0.4844, 0.6113], ["O", 0.0038, 0.0693, 0.8608], ["O", 0.6573, 0.772, 0.9043], ["O", 0.5041, 0.7153, 0.5087], ["O", 0.7491, 0.1469, 0.8392], ["O", 0.4726, 0.3515, 0.9668], ["O", 0.436, 0.368, 0.6734], ["O", 0.0746, 0.5163, 0.7833], ["Ti", 0.3682, 0.3995, 0.726], ["O", 0.2869, 0.0714, 0.9438], ["O", 0.5394, 0.0379, 0.4739], ["O", 0.0476, 0.1135, 0.6554], ["O", 0.5969, 0.0436, 0.7435], ["O", 0.8583, 0.5693, 0.6962], ["O", 0.2121, 0.6883, 0.5475], ["O", 0.9419, 0.3581, 0.7301], ["O", 0.8905, 0.4503, 0.5363], ["O", 0.0218, 0.9434, 0.7114], ["O", 0.3408, 0.8327, 0.8151], ["Ti", 0.0738, 0.7842, 0.6943], ["Ti", 0.601, 0.6249, 0.8782], ["O", 0.2422, 0.4824, 0.698], ["Ti", 0.8097, 0.8225, 0.9207], ["O", 0.406, 0.5056, 0.5416], ["O", 0.4751, 0.8203, 0.958], ["O", 0.7164, 0.4953, 0.7595], ["O", 0.3718, 0.6018, 0.8078], ["O", 0.6048, 0.3474, 0.8186], ["Ti", 0.742, 0.255, 0.9451], ["Al", 0.1933, 0.2075, 0.5264], ["O", 0.087, 0.1395, 0.9753], ["O", 0.0586, 0.751, 0.7488], ["O", 0.5227, 0.2706, 0.5119], ["O", 0.8739, 0.6076, 0.8153], ["Ti", 0.1125, 0.6694, 0.5006], ["O", 0.0242, 0.5004, 0.8991], ["O", 0.242, 0.0571, 0.5138], ["Ti", 0.354, 0.3414, 0.6045], ["Ti", 0.0266, 0.6757, 0.7971], ["Ti", 0.9953, 0.4096, 0.4975], ["O", 0.101, 0.6137, 0.9773], ["O", 0.8649, 0.1592, 0.6928], ["O", 0.7016, 0.7184, 0.6566]]}, "definitions": "The barrier for holes is the channel's valence edge less the insulator's, and that for electrons is the insulator's conduction edge less the channel's. By our own rule, the glass's valence edge passes over one filled level for every 20 anions, which in oxides usually puts it 0.2 to 0.7 eV under the highest, and with nitrogen can put it further. Its conduction edge passes over up to as many empty levels that are spread over fewer than ten atoms.", "run_times": ["r²SCAN and HSE06 on the channel's crystal in our DFT code (8 atoms): 46 s on 16 vCPUs (Intel Xeon).", "melt, quench and vibrations of the glass with PET-MAD, 6 runs (116 atoms): 2,775 to 2,867 s each on 4 vCPUs (AMD EPYC).", "r²SCAN relaxation of the glass in our DFT code, 6 runs (116 atoms): 217 to 786 s each on 16 vCPUs (AMD EPYC, Intel Xeon).", "levels of the glass in our DFT code, once with HSE06 and twice with dielectric-dependent PBE0, 6 runs (116 atoms): 371 to 501 s each on 16 vCPUs (AMD EPYC, Intel Xeon).", "melt and quench of the insulator on the channel with PET-MAD, 10 runs (245 atoms): 819 to 1,539 s each on 16 vCPUs (AMD EPYC, Intel Xeon).", "r²SCAN relaxation of the stack in our DFT code, 10 runs (245 atoms): 288 to 1,048 s each on 16 vCPUs (AMD EPYC, Intel Xeon)."]}